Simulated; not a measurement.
{"formula": "SnV(PO4)2", "space_group": "P2_1/m", "property": "effective masses", "method": {"name": "r²SCAN+U without spin–orbit coupling or phonons, as the bare bands' conductivity masses, averaged over each edge's carriers at 300 K", "program": "The DFT code and BoltzTraP2 26.3.1"}, "notes": ["A carrier's mass is the harmonic mean over directions.", "The distance to the next band is the least at one k-point, among the states within 0.1 eV of the edge.", "The moments are held in their order, which a real crystal may have lost at 300 K. Another order, even of nearly the same energy, can halve or double a heavy mass.", "Values are capped at 50 mₑ. A heavier mass is only rough, and the interpolation's noise can make it far too light.", "These masses can depend strongly on the U, and with the same U two codes differed by a quarter in one of our tests. Real carriers in such a crystal may hop as small polarons, which are left out.", "The remaining notes are on the crystal's structure and ground state.", "In our tests on oxides, the gap in r²SCAN with a U missed measured ones by 0.5 eV on average, and was about as often too wide as too narrow.", "r²SCAN+U can choose the wrong magnetic order, or give one to a crystal that really has none."], "caution": "Some of these results are doubtful; see the notes after them.", "structure": {"cell": {"a": 4.922, "b": 5.879, "c": 9.961, "beta": 90.46}, "sites": [["Sn", "2e", 0.0621, 0.25, 0.2242], ["V", "2e", 0.4357, 0.25, 0.7293], ["P", "2e", 0.6351, 0.25, 0.4101], ["P", "2e", 0.8881, 0.25, 0.9132], ["O", "2e", 0.1889, 0.25, 0.8968], ["O", "2e", 0.3311, 0.25, 0.3752], ["O", "2e", 0.6751, 0.25, 0.5582], ["O", "2e", 0.8101, 0.25, 0.0623], ["O", "4f", 0.256, 0.5437, 0.1592], ["O", "4f", 0.2159, 0.5483, 0.6643]], "relaxed_in": "r²SCAN+U (U = 1 eV on V)", "starting_structure": "a calculated one from the Materials Project"}, "values": {"electron_mass_mₑ": 0.66, "electron_masses_by_direction_mₑ": {"along b": 0.48, "at 13° from the normal to the ab plane": 0.71, "at 13° from a": 0.96}, "electron_density_of_states_mass_mₑ": 0.67, "effective_density_of_conduction_states_at_300_K_per_cm3": 1.4e+19, "distance_to_the_next_conduction_band_of_its_spin_eV": 0.91, "hole_mass_mₑ": 40, "hole_masses_by_direction_mₑ": {"along a": 14, "along c": "over 50", "along b": "over 50"}, "hole_density_of_states_mass_mₑ": 14, "effective_density_of_valence_states_at_300_K_per_cm3": 1.4e+21, "distance_to_the_next_valence_band_of_its_spin_eV": 0.0}, "ground_state": {"method": "r²SCAN+U", "program": "dft", "energy_above_hull_meV_per_atom": 87, "magnetic_order": "antiferromagnetic"}, "notes_on_the_results": {"notes": ["Holes: 14.1 mₑ along a, 240 along c and 2200 along b, with a harmonic mean of 39.6. Their density-of-states mass, with all bands and valleys, is 14.5 mₑ. At the edge's own wavevector, the next band of its spin lies 0.11 eV lower. Among the states within 0.1 eV of the edge, that vertical distance falls to zero.", "The gap of these bands, 0.57 eV, is well under HSE06's, 1.41, but HSE06 can overstate the gaps of such compounds, so either may be the nearer.", "The real crystal may be a metal, without these band edges.", "The magnetic cell is twice as large as the crystal's primitive cell. That folds the bands, so the next band can be the same one, brought from another wavevector."], "on_the_method": {"known_error": "We have no test on magnets or on bands as narrow as its holes', whose masses depend strongly on the functional and the U, and whose real carriers often hop as small polarons."}}, "run_times": {"this_property": ["r²SCAN+U single point with band energies, 5 runs (48 atoms, 64 k-points, spin-polarised): from 92 s (bands at 55 k-points) to 5.2 min (bands at 320 k-points) on 16 vCPUs (AMD EPYC), summing to 16 min.", "BoltzTraP2, band interpolation and Boltzmann transport (48 atoms, 14 bands, 559 irreducible k-points): 6 s on 4 vCPUs (AMD EPYC).", "Together these used 4.2 vCPU-hours."]}}